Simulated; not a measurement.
{"formula": "Tl2Mn2SbSe6", "space_group": "C2/m", "property": "Bader charges", "method": {"name": "r²SCAN+rVV10, with Bader's analysis of the density", "program": "our DFT code", "known_error": "In our tests on over 100 crystals, our DFT code's and VASP's mean charges of an element differed by 0.01 e in the median, and by about 0.3 e at most, in perchlorates, where our DFT code's match a calculation with all the electrons."}, "notes": ["A Bader charge is not an oxidation state: in a salt it's usually smaller, and in an alloy it also counts how the atoms share the space.", "Our own script averages the atoms' charges, and gives any maximum of the density on a bond between two like atoms of a non-metal or metalloid to those atoms.", "Electrons between the atoms, as in an electride, count as an atom's unless the density has a maximum there.", "The values leave out spin–orbit coupling.", "The remaining notes are on the crystal's structure and ground state.", "Without a U, r²SCAN+rVV10 can turn an insulating sulfide or selenide with moments into a metal, as r²SCAN did GaV₄S₈ in our tests, though most such metals had no gap in HSE06 either.", "r²SCAN+rVV10 can give a metal moments that are too large, or that the real one lacks, and can choose the wrong order."], "structure": {"cell": {"a": 6.612, "b": 11.472, "c": 7.71, "beta": 105.21}, "sites": [["Tl", "4g", 0, 0.1557, 0], ["Mn", "4h", 0, 0.3309, 0.5], ["Sb", "2c", 0, 0, 0.5], ["Se", "4i", 0.3026, 0, 0.3045], ["Se", "8j", 0.2401, 0.1771, 0.6979]], "relaxed_in": "r²SCAN+rVV10", "starting_structure": "a calculated one from the Alexandria database"}, "values": {"mean_charges_e": {"Tl": 0.55, "Mn": 1.17, "Sb": 1.1, "Se": -0.76}, "mean_basin_volumes_Å3": {"Tl": 29.2, "Mn": 11.2, "Sb": 20.2, "Se": 29.7}}, "ground_state": {"method": "r²SCAN+rVV10", "program": "our DFT code", "energy_above_hull_meV_per_atom": 30, "magnetic_order": "ferromagnetic"}, "run_times": {"this_property": ["Our DFT code, r²SCAN+rVV10 single point with Bader charges (11 atoms, 384 k-points, spin-polarised): 2.4 min on 16 vCPUs (Intel Xeon)."]}}